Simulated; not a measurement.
{"material": "amorphous Si₂₆Ag₂₃Se₅₁", "family": "infrared chalcogenide glasses", "design": {"base": "Se", "second": "Si", "second_percent": 26, "third": "Ag", "third_percent": 23, "fourth": null, "fourth_percent": 0}, "nominal_atomic_percent": {"Ag": 23.0, "Se": 51.0, "Si": 26.0}, "method": "One cell of this glass, which learned potentials quenched from the melt and DFT then relaxed. One cell's values scatter about the glass's. The melts were cooled under a load, which was chosen to bring six trial glasses near their measured densities. So fast a quench leaves more disorder than a real glass has, and the composition may really crystallise or unmix. VASP then calculated the cells in r²SCAN+rVV10 at one k-point, without spin. A cell counts as relaxed if no force is over 0.15 eV/Å. A learned potential proposes how the ions follow a strain or a field, and directions in which it slides are pinned. That can leave one cell's modulus a fifth too high. The moduli are Voigt's averages, an upper bound. Neighbours are counted within 0.4 Å of the sum of their covalent radii but not across four-membered rings, and their means are over the atoms. The mean bond length averages each kind of bond's median. The formation energy is from the elements' crystals and molecules, whose runs had their own cutoff and k-meshes, with no correction. The electrons' responses are plain r²SCAN's. The spectrum is of independent electrons on a finer mesh, with the empty bands raised by HSE06's shift. Tauc's line is fitted where α is 100,000 to 400,000 per cm. The index is at 1550 nm, from that spectrum alone. The index leaves out the defects' absorption, below the Tauc gap or under 0.25 eV in r²SCAN. A nearly gapless cell's index can be a fifth from the others'.", "check_against_measurements": {"summary": "Against measurements on chalcogenide films and glasses, this method's mean error, and its root-mean-square error in a change, were: density 3% low and 4% (32 cases, and 1 with no value); Young's modulus 14% low and 20% (32 cases); index 7% high and 11% (18 cases); dielectric constant κ 4% high and 24% (8 cases, and 2 with no value); Tauc gap 22% low and 29% (27 cases). Over amorphous materials of all sorts, they were 1% high and 2% for 50 bond lengths, and 1% high and 13% for 53 coordination numbers. Between like materials the Tauc gap did no better than predicting no change. There were too few cases to judge dielectric constant κ. No formation energy or thermal conductivity was compared.", "properties": {"density": {"bar": "met", "least_change_taken_as_resolved": "10%"}, "Young's modulus": {"bar": "missed, with an error in a change of 20%, against a bar of 13% and 44% for predicting no change", "least_change_taken_as_resolved": "22%"}, "refractive index": {"bar": "missed, with an error in a change of 11%, against a bar of 3.5% and 22% for predicting no change", "least_change_taken_as_resolved": "13%"}, "mean bond length": {"bar": "missed, with an error in a change of 2.7% among films, against a bar of 2% and 22% for predicting no change", "least_change_taken_as_resolved": "4%"}, "mean coordination number": {"bar": "missed, with an error in a change of 13% (15% among films), against a bar of 10% and 69% for predicting no change", "least_change_taken_as_resolved": "17%"}}, "failed": {"Tauc gap, between like materials": "an error in a change of 29%, against a bar of 9% and 24% for predicting no change"}}, "atoms_in_the_cell": {"Ag": 24, "Se": 53, "Si": 27}, "density_g_per_cm3": 4.923, "youngs_modulus_gpa": 32.549, "mean_coordination": 3.673, "mean_bond_length_angstrom": 2.516, "formation_energy_ev_per_atom": -0.234, "static_dielectric_constant": 10.902, "refractive_index": 2.665, "tauc_gap_ev": 1.669, "bulk_modulus_gpa": 27.569, "shear_modulus_gpa": 12.488, "electronic_dielectric_constant": 7.238, "hse06_gap_between_levels_at_gamma_ev": 1.358, "failures": [], "structure_from_the_learned_potential": {"cubic_cell_side_angstrom": 13.489, "positions_angstrom": {"Ag": [[2.266, 7.458, 6.925], [4.587, 8.175, 8.703], [9.014, 6.179, 1.166], [9.481, 12.654, 8.303], [6.881, 10.098, 8.621], [2.221, 9.16, 12.601], [10.956, 10.737, 9.556], [1.193, 5.611, 10.571], [1.317, 1.193, 2.579], [13.301, 9.877, 10.972], [2.932, 7.084, 0.825], [2.759, 0.869, 4.976], [12.062, 4.424, 7.367], [9.073, 12.033, 12.63], [0.377, 2.451, 0.166], [6.476, 2.322, 2.153], [3.866, 6.916, 11.293], [4.503, 4.701, 0.158], [8.787, 6.009, 7.509], [4.964, 9.388, 13.356], [1.366, 1.05, 9.455], [6.843, 11.751, 4.303], [9.341, 8.648, 8.5], [6.007, 9.417, 2.668]], "Se": [[3.76, 2.115, 2.53], [5.56, 2.293, 5.383], [1.65, 4.668, 1.064], [6.034, 7.135, 12.741], [10.372, 4.923, 9.237], [3.855, 12.018, 4.303], [8.429, 9.967, 10.9], [6.15, 11.859, 6.885], [12.549, 5.564, 11.984], [2.891, 1.364, 12.506], [0.148, 13.248, 0.66], [4.958, 12.906, 0.96], [0.647, 7.057, 4.117], [7.575, 10.245, 0.525], [11.819, 9.141, 13.112], [8.092, 0.342, 1.076], [11.618, 5.282, 1.793], [1.206, 12.116, 10.765], [11.372, 12.473, 11.532], [11.086, 8.714, 2.867], [6.981, 7.343, 9.142], [4.145, 0.976, 8.851], [0.936, 5.515, 8.005], [8.382, 3.978, 2.864], [6.396, 2.705, 12.377], [2.308, 8.677, 9.945], [1.378, 1.801, 6.946], [4.93, 11.146, 10.518], [11.087, 2.036, 2.307], [0.645, 10.797, 3.58], [9.272, 6.492, 12.071], [9.969, 2.316, 12.342], [8.565, 2.638, 6.871], [7.752, 13.385, 10.286], [3.584, 8.539, 2.929], [5.976, 4.213, 8.897], [11.791, 8.127, 9.48], [12.298, 0.252, 5.608], [8.836, 9.376, 5.876], [10.905, 1.352, 8.748], [8.681, 0.301, 4.722], [2.352, 11.548, 7.523], [13.337, 2.401, 11.059], [12.296, 9.654, 6.355], [10.654, 6.209, 5.365], [10.71, 11.804, 2.719], [7.918, 7.662, 3.046], [3.021, 4.911, 5.486], [3.304, 4.263, 11.137], [4.387, 8.648, 6.125], [6.692, 5.865, 5.883], [4.982, 5.438, 2.766], [13.03, 3.729, 5.003]], "Si": [[7.152, 5.666, 3.584], [4.203, 10.86, 6.321], [9.699, 0.317, 2.675], [8.207, 2.111, 10.933], [9.287, 2.999, 8.99], [10.358, 10.945, 6.738], [2.757, 10.63, 2.721], [1.949, 12.765, 12.979], [12.798, 1.672, 3.848], [3.362, 11.147, 0.472], [5.071, 0.801, 12.497], [13.371, 8.803, 2.802], [11.32, 7.471, 11.603], [2.33, 3.793, 7.378], [7.617, 7.883, 11.251], [6.609, 3.759, 6.761], [4.251, 3.652, 4.075], [5.44, 13.395, 10.406], [10.807, 8.468, 5.103], [10.566, 12.435, 4.936], [13.433, 6.049, 0.573], [12.358, 5.618, 3.925], [0.372, 8.341, 0.566], [11.476, 1.185, 10.991], [2.813, 10.894, 9.644], [3.908, 3.338, 9.129], [6.945, 11.882, 1.874]]}}, "structure_relaxed_by_dft": {"cubic_cell_side_angstrom": 13.645, "positions_angstrom": {"Ag": [[2.267, 7.481, 7.098], [4.676, 8.281, 8.72], [8.686, 8.043, 0.87], [9.898, 12.872, 8.397], [7.007, 10.164, 8.545], [2.402, 9.099, 12.873], [11.124, 10.798, 9.627], [1.137, 5.506, 10.755], [1.423, 1.18, 2.612], [13.516, 9.969, 11.029], [2.861, 6.976, 1.044], [2.294, 0.509, 5.232], [12.187, 4.447, 7.657], [9.174, 12.344, 12.624], [0.344, 2.387, 0.169], [6.574, 2.284, 2.393], [3.954, 6.914, 11.208], [4.065, 4.228, 0.464], [8.924, 6.065, 7.357], [5.106, 9.627, 13.424], [1.351, 0.985, 9.675], [7.132, 11.891, 4.361], [9.485, 8.638, 8.514], [6.218, 9.642, 2.96]], "Se": [[3.825, 2.232, 2.46], [5.537, 2.286, 5.472], [1.438, 4.63, 1.155], [6.067, 7.359, 12.671], [10.281, 5.066, 9.345], [3.808, 12.203, 4.334], [8.521, 10.12, 10.787], [6.22, 11.915, 6.841], [12.609, 5.62, 12.124], [2.992, 1.325, 12.671], [0.241, 13.367, 0.694], [5.081, 13.012, 0.989], [0.713, 7.042, 4.1], [7.714, 10.55, 0.282], [12.097, 9.264, 13.218], [8.145, 0.335, 1.217], [11.591, 5.436, 1.877], [1.269, 12.201, 10.929], [11.496, 12.66, 11.551], [11.31, 8.842, 2.95], [7.08, 7.39, 9.114], [4.113, 1.005, 9.029], [0.94, 5.538, 8.168], [8.476, 3.961, 3.024], [6.454, 2.663, 12.49], [2.398, 8.809, 10.089], [1.25, 1.857, 7.181], [5.055, 11.287, 10.529], [11.289, 1.992, 2.268], [0.719, 10.791, 3.536], [9.339, 6.803, 12.324], [10.024, 2.283, 12.47], [8.541, 2.617, 7.018], [7.818, 13.544, 10.297], [3.803, 8.679, 2.853], [5.97, 4.288, 8.975], [11.921, 8.211, 9.609], [12.54, 0.24, 5.609], [9.117, 9.53, 5.968], [11.006, 1.545, 8.863], [8.9, 0.295, 4.797], [2.436, 11.702, 7.642], [13.474, 2.413, 11.23], [12.58, 9.847, 6.497], [11.042, 6.409, 5.606], [10.863, 11.934, 2.75], [8.009, 7.747, 3.322], [2.976, 4.875, 5.575], [3.352, 4.314, 11.319], [4.294, 8.731, 6.148], [6.735, 5.884, 5.93], [5.035, 5.477, 2.845], [12.929, 3.722, 5.115]], "Si": [[7.237, 5.654, 3.627], [4.218, 10.962, 6.341], [9.87, 0.311, 2.703], [8.245, 2.068, 11.055], [9.263, 3.085, 9.131], [10.63, 11.135, 6.827], [2.847, 10.732, 2.723], [2.037, 12.904, 13.142], [13.052, 1.694, 3.838], [3.45, 11.283, 0.463], [5.184, 0.726, 12.626], [13.594, 8.786, 2.777], [11.452, 7.59, 11.747], [2.329, 3.799, 7.528], [7.694, 8.047, 11.202], [6.605, 3.78, 6.831], [4.285, 3.677, 4.143], [5.508, 13.55, 10.498], [11.121, 8.646, 5.209], [10.792, 12.584, 4.972], [13.412, 6.058, 0.611], [12.51, 5.64, 3.965], [0.432, 8.301, 0.531], [11.576, 1.242, 11.097], [2.905, 11.022, 9.772], [3.929, 3.369, 9.29], [7.075, 11.94, 1.924]]}}, "run_times": ["melt and quench on the learned potential PET-MAD-S 1.6 (with VASP's single points, to correct its pressure), 6 runs (96 to 104 atoms): 6,515 to 7,176 s each on 4 vCPUs (AMD EPYC).", "r²SCAN+rVV10 relaxation in VASP, 6 runs (96 to 104 atoms): 621 to 1,880 s each on 16 vCPUs (AMD EPYC, Intel Xeon).", "r²SCAN response to a field in VASP, 4 runs (96 to 104 atoms): 2,397 to 3,688 s each on 16 vCPUs (AMD EPYC).", "r²SCAN+rVV10 force constants in VASP, 4 runs (96 to 104 atoms): 542 to 699 s each on 16 vCPUs (AMD EPYC).", "r²SCAN+rVV10 elastic constants in VASP, 6 runs (96 to 104 atoms): 767 to 1,086 s each on 16 vCPUs (AMD EPYC, Intel Xeon).", "HSE06 levels in VASP, 4 runs (96 to 104 atoms): 183 to 282 s each on 16 vCPUs (AMD EPYC, Intel Xeon).", "r²SCAN optical spectrum in VASP, 4 runs (96 to 104 atoms): 497 to 859 s each on 16 vCPUs (AMD EPYC)."]}